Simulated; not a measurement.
{"formula": "Rb4HgAs2", "space_group": "R-3m", "property": "Bader charges", "method": {"name": "r²SCAN+rVV10, with Bader's analysis of the density", "program": "our DFT code", "known_error": "In our tests on over 100 crystals, our DFT code's and VASP's mean charges of an element differed by 0.01 e in the median, and by about 0.3 e at most, in perchlorates, where our DFT code's match a calculation with all the electrons."}, "notes": ["A Bader charge is not an oxidation state: in a salt it's usually smaller, and in an alloy it also counts how the atoms share the space.", "Our own script averages the atoms' charges, and gives any maximum of the density on a bond between two like atoms of a non-metal or metalloid to those atoms.", "The values leave out spin–orbit coupling.", "The remaining notes are on the crystal's structure and ground state.", "Without spin–orbit coupling, a narrow gap in r²SCAN+rVV10 of a compound of Sb, Te, Hg or Tl can be too wide as well as too narrow."], "values": {"mean_charges_e": {"Rb": 0.73, "Hg": -0.39, "As": -1.27}, "mean_basin_volumes_Å3": {"Rb": 33.9, "Hg": 41.7, "As": 52.0}}, "structure": {"cell": {"a": 5.954, "c": 28.411}, "sites": [["Rb", "6c", 0, 0, 0.2074], ["Rb", "6c", 0, 0, 0.384], ["Hg", "3a", 0, 0, 0], ["As", "6c", 0, 0, 0.0874]], "relaxed_in": "r²SCAN+rVV10", "starting_structure": "a calculated one, made by putting other elements into a structure from the Materials Project or the Crystallography Open Database and relaxing it with the learned potential PET-OMat"}, "ground_state": {"method": "r²SCAN+rVV10", "program": "our DFT code", "energy_above_hull_meV_per_atom": 0, "magnetic_order": "none"}, "notes_on_the_results": {"notes": ["The basins leave out 3% of the cell, where the density is under 0.001 electrons per bohr³."]}, "run_times": {"this_property": ["Our DFT code, r²SCAN+rVV10 single point with Bader charges (7 atoms, 196 k-points): 16 s on 4 vCPUs (AMD EPYC)."]}}